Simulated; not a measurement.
{"formula": "Au12In3Al", "space_group": "P4/mmm", "property": "electric field gradients and quadrupole couplings", "method": {"name": "r²SCAN", "program": "dft", "known_error": "These runs use's own PAW data, which differ from the ground state's."}, "notes": ["The gradients are for atoms at rest. Vzz is the tensor's principal value of largest size. A coupling is the size of eQVzz/h, for the isotope's tabulated quadrupole moment Q (Stone, IAEA, INDC(NDS)-0833, 2021). A site's number counts its element's sites in the structure's order.", "Spin–orbit coupling is left out, which can move the gradients at and beside Au and In. In our tests it moved some heavy elements' by next to nothing, and Bi's in Bi₂Se₃ by over half."], "caution": "Some of these results are doubtful; see the notes after them.", "structure": {"cell": {"a": 4.165, "c": 16.607}, "sites": [["Au", "1a", 0, 0, 0], ["Au", "1b", 0, 0, 0.5], ["Au", "2g", 0, 0, 0.2556], ["Au", "4i", 0, 0.5, 0.1275], ["Au", "4i", 0, 0.5, 0.3837], ["In", "1c", 0.5, 0.5, 0], ["In", "2h", 0.5, 0.5, 0.2544], ["Al", "1d", 0.5, 0.5, 0.5]], "relaxed_in": "r²SCAN", "starting_structure": "a calculated one from the Alexandria database"}, "values": {"sites": {"Au1": {"Vzz_1e21_V_per_m2": -8.49, "asymmetry": 0.0, "Vzz_axis": "along c", "isotope": "197Au", "quadrupole_coupling_size_MHz": 112, "highest_NQR_line_MHz": 56.1}, "Au2": {"Vzz_1e21_V_per_m2": -6.28, "asymmetry": 0.0, "Vzz_axis": "along c", "isotope": "197Au", "quadrupole_coupling_size_MHz": 83.0, "highest_NQR_line_MHz": 41.5}, "Au3": {"Vzz_1e21_V_per_m2": -7.83, "asymmetry": 0.0, "Vzz_axis": "along c", "isotope": "197Au", "quadrupole_coupling_size_MHz": 104, "highest_NQR_line_MHz": 51.8}, "Au4": {"Vzz_1e21_V_per_m2": -7.78, "asymmetry": 0.06, "Vzz_axis": "at right angles to c", "isotope": "197Au", "quadrupole_coupling_size_MHz": 103, "highest_NQR_line_MHz": 51.5}, "Au5": {"Vzz_1e21_V_per_m2": -9.1, "asymmetry": 0.06, "Vzz_axis": "at right angles to c", "isotope": "197Au", "quadrupole_coupling_size_MHz": 120, "highest_NQR_line_MHz": 60.2}, "In1": {"Vzz_1e21_V_per_m2": null}, "In2": {"Vzz_1e21_V_per_m2": 0.68, "asymmetry": 0.0, "isotope": "115In", "quadrupole_coupling_size_MHz": 12.8, "highest_NQR_line_MHz": 2.13}, "Al": {"Vzz_1e21_V_per_m2": null}}}, "ground_state": {"method": "r²SCAN", "program": "dft", "energy_above_hull_meV_per_atom": 44, "magnetic_order": "none"}, "notes_on_the_results": {"notes": ["In 10²¹ V/m², Vzz comes out as +0.11 (asymmetry 0.00) at In1 and −0.13 (asymmetry 0.00) at Al. That isn't given as a value, since it changes much with the k-points.", "At Au4, a coarser mesh of k-points changes the gradient by 7%.", "By Löwdin's projections in the DFT code, Au1's d orbitals hold 9.73 electrons, and dxy + dx²−y² − (dxz + dyz)/2 − dz² is −0.04, with z along the axis of Vzz; Au3's d orbitals hold 9.72 electrons, and dxy + dx²−y² − (dxz + dyz)/2 − dz² is −0.04, with z along the axis of Vzz; Au5's d orbitals hold 9.71 electrons, and dxy + dx²−y² − (dxz + dyz)/2 − dz² is −0.04, with z along the axis of Vzz. These counts move charge from anions to cations, so they compare only between sites with like neighbours, and to about 0.03 electron. A positive imbalance makes Vzz more positive, but uneven p orbitals, which aren't counted, often outweigh it.", "The gradient at Au1, Au2, Au3, Au4 and Au5 is less sure than the known error says. Those of linear gold(I) were 11 to 38% too small, and those of square-planar gold(III) up to 1.9 mm/s off, most of all where the measured one is near zero.", "At In2, a coarser mesh of k-points may change the gradient by up to a quarter, or by 0.04 × 10²¹ V/m² where it is small."]}, "run_times": {"this_property": ["r²SCAN single point with electric field gradients (16 atoms, 676 k-points): 2.3 min on 4 vCPUs (Intel Xeon).", "r²SCAN single point with electric field gradients on a coarser k-mesh as a check (16 atoms, 288 k-points): 32 s on 4 vCPUs (Intel Xeon).", "r²SCAN single point (16 atoms, 726 k-points): 34 s on 16 vCPUs (Intel Xeon).", "Together these used 20 vCPU-minutes."]}}